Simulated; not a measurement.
{"material": "amorphous As₃₃Se₆₇", "family": "selector and phase-change alloys", "design": {"base": "Se", "second": "As", "second_percent": 33, "third": null, "third_percent": 0, "fourth": null, "fourth_percent": 0}, "nominal_atomic_percent": {"As": 33.0, "Se": 67.0}, "method": "One cell of this glass, which learned potentials quenched from the melt and DFT then relaxed. One cell's values scatter about the glass's. The melts were cooled under a load, which was chosen to bring six trial glasses near their measured densities. So fast a quench leaves more disorder than a real glass has, and the composition may really crystallise or unmix. VASP then calculated the cells in r²SCAN+rVV10 at one k-point, without spin. A cell counts as relaxed if no force is over 0.15 eV/Å. A learned potential proposes how the ions follow a strain or a field, and directions in which it slides are pinned. That can leave one cell's modulus a fifth too high. The moduli are Voigt's averages, an upper bound. Neighbours are counted within 0.4 Å of the sum of their covalent radii but not across four-membered rings, and their means are over the atoms. The mean bond length averages each kind of bond's median. The formation energy is from the elements' crystals and molecules, whose runs had their own cutoff and k-meshes, with no correction. The electrons' responses are plain r²SCAN's. The spectrum is of independent electrons on a finer mesh, with the empty bands raised by HSE06's shift. Tauc's line is fitted where α is 100,000 to 400,000 per cm. The index is at 1550 nm, from that spectrum alone. The index leaves out the defects' absorption, below the Tauc gap or under 0.25 eV in r²SCAN. A nearly gapless cell's index can be a fifth from the others'.", "check_against_measurements": {"summary": "Against measurements on chalcogenide films and glasses, this method's mean error, and its root-mean-square error in a change, were: density 3% low and 4% (32 cases, and 1 with no value); Young's modulus 14% low and 20% (32 cases); index 7% high and 11% (18 cases); dielectric constant κ 4% high and 24% (8 cases, and 2 with no value); Tauc gap 22% low and 29% (27 cases). Over amorphous materials of all sorts, they were 1% high and 2% for 50 bond lengths, and 1% high and 13% for 53 coordination numbers. Between like materials the Tauc gap did no better than predicting no change. There were too few cases to judge dielectric constant κ. No formation energy or thermal conductivity was compared.", "properties": {"density": {"bar": "met", "least_change_taken_as_resolved": "10%"}, "Young's modulus": {"bar": "missed, with an error in a change of 20%, against a bar of 13% and 44% for predicting no change", "least_change_taken_as_resolved": "22%"}, "refractive index": {"bar": "missed, with an error in a change of 11%, against a bar of 3.5% and 22% for predicting no change", "least_change_taken_as_resolved": "13%"}, "mean bond length": {"bar": "missed, with an error in a change of 2.7% among films, against a bar of 2% and 22% for predicting no change", "least_change_taken_as_resolved": "4%"}, "mean coordination number": {"bar": "missed, with an error in a change of 13% (15% among films), against a bar of 10% and 69% for predicting no change", "least_change_taken_as_resolved": "17%"}}, "failed": {"Tauc gap, between like materials": "an error in a change of 29%, against a bar of 9% and 24% for predicting no change"}}, "atoms_in_the_cell": {"As": 32, "Se": 65}, "density_g_per_cm3": 4.447, "youngs_modulus_gpa": 15.524, "mean_coordination": 2.309, "mean_bond_length_angstrom": 2.42, "formation_energy_ev_per_atom": -0.009, "refractive_index": 2.833, "tauc_gap_ev": 1.64, "bulk_modulus_gpa": 13.158, "shear_modulus_gpa": 5.955, "hse06_gap_between_levels_at_gamma_ev": 0.285, "failures": ["It gave no response to a field. Its gap in r²SCAN is under 0.25 eV, which is too narrow for a finite field."], "structure_from_the_learned_potential": {"cubic_cell_side_angstrom": 14.059, "positions_angstrom": {"As": [[10.693, 7.808, 6.959], [6.044, 1.553, 2.966], [6.208, 11.036, 2.334], [9.108, 8.067, 9.921], [2.369, 8.389, 7.965], [12.578, 9.237, 13.558], [3.479, 2.734, 7.079], [6.465, 6.062, 8.927], [8.169, 12.914, 4.285], [7.761, 6.501, 13.89], [2.984, 0.779, 4.118], [11.143, 7.071, 3.721], [9.588, 7.986, 0.613], [11.459, 2.625, 13.56], [10.394, 13.177, 9.787], [3.268, 11.382, 6.315], [1.398, 6.074, 10.863], [6.41, 1.098, 11.259], [13.242, 3.377, 10.389], [1.36, 7.315, 3.057], [13.452, 9.696, 4.915], [3.333, 2.777, 12.413], [7.742, 5.999, 3.784], [10.817, 1.025, 2.284], [6.614, 3.468, 13.942], [3.172, 3.853, 1.979], [10.483, 4.522, 8.166], [4.165, 8.773, 1.329], [2.401, 13.718, 8.786], [12.43, 12.431, 12.723], [13.635, 0.336, 4.147], [7.511, 11.298, 11.053]], "Se": [[10.782, 7.858, 12.602], [7.742, 12.85, 1.87], [4.871, 3.315, 4.02], [0.21, 12.992, 0.198], [4.363, 12.307, 1.449], [4.03, 9.267, 9.475], [12.122, 13.072, 2.825], [13.23, 5.461, 11.632], [2.856, 11.678, 11.824], [7.072, 1.25, 8.878], [9.924, 11.013, 10.743], [8.405, 5.754, 10.317], [8.968, 8.082, 4.091], [7.81, 13.394, 12.175], [8.024, 2.661, 12.126], [12.758, 3.658, 5.3], [2.463, 4.891, 6.719], [13.216, 1.743, 12.174], [12.525, 2.634, 1.694], [2.054, 1.724, 2.099], [6.393, 6.558, 1.845], [1.37, 4.912, 3.277], [7.28, 13.041, 8.25], [10.457, 3.66, 4.86], [10.426, 0.484, 14.024], [7.867, 2.733, 1.835], [11.258, 11.101, 0.28], [1.447, 12.913, 3.939], [1.642, 2.052, 5.682], [6.222, 11.551, 4.727], [11.37, 7.557, 9.294], [13.134, 0.429, 7.932], [3.548, 6.25, 8.308], [3.645, 7.996, 3.564], [11.8, 9.938, 6.633], [4.572, 4.761, 11.716], [12.701, 12.62, 9.265], [1.804, 13.657, 12.722], [7.27, 10.241, 13.284], [5.456, 3.962, 9.654], [7.016, 4.888, 6.883], [12.239, 13.595, 5.908], [1.843, 7.935, 12.378], [9.492, 12.794, 7.556], [0.532, 7.874, 9.47], [12.761, 4.953, 7.291], [2.658, 10.652, 1.207], [2.498, 2.087, 9.21], [1.388, 11.065, 7.605], [5.984, 6.434, 5.389], [13.383, 10.451, 11.652], [4.918, 1.779, 0.018], [4.121, 12.934, 10.36], [6.441, 8.114, 12.671], [5.061, 10.003, 7.503], [10.685, 6.052, 1.586], [10.882, 3.136, 10.094], [9.877, 2.593, 6.854], [7.427, 1.052, 4.901], [12.152, 9.096, 2.929], [2.869, 6.99, 0.267], [0.397, 7.524, 5.326], [8.486, 8.543, 7.615], [1.777, 3.941, 13.702], [4.033, 13.614, 7.047]]}}, "structure_relaxed_by_dft": {"cubic_cell_side_angstrom": 14.115, "positions_angstrom": {"As": [[10.802, 7.724, 7.022], [6.035, 1.642, 2.844], [6.111, 11.071, 2.518], [9.112, 7.975, 9.962], [2.315, 8.428, 8.11], [12.608, 9.376, 13.737], [3.635, 2.723, 7.055], [6.499, 5.968, 8.775], [8.101, 13.117, 4.392], [7.906, 6.522, 13.948], [3.011, 0.81, 4.036], [11.177, 7.096, 3.789], [9.627, 8.081, 0.644], [11.286, 2.615, 13.724], [10.545, 13.084, 9.862], [3.431, 11.301, 6.455], [1.279, 6.185, 10.99], [6.5, 1.005, 11.189], [13.272, 3.496, 10.619], [1.469, 7.379, 3.001], [13.555, 9.728, 4.947], [3.41, 2.878, 12.326], [7.742, 6.048, 3.729], [10.731, 0.857, 2.426], [6.66, 3.523, 13.868], [3.219, 3.924, 2.006], [10.556, 4.499, 8.153], [4.163, 8.861, 1.129], [2.459, 13.709, 8.718], [12.458, 12.6, 12.879], [13.7, 0.357, 4.173], [7.608, 11.208, 11.012]], "Se": [[10.837, 8.019, 12.712], [7.642, 12.878, 1.996], [4.821, 3.45, 3.908], [0.175, 13.198, 0.306], [4.311, 12.316, 1.461], [3.987, 9.251, 9.664], [12.227, 13.083, 2.866], [13.172, 5.602, 11.81], [2.641, 11.75, 11.813], [7.251, 1.237, 8.846], [10.039, 10.908, 10.793], [8.365, 5.651, 10.227], [8.997, 8.062, 4.241], [7.909, 13.35, 12.075], [8.058, 2.605, 12.083], [12.801, 3.856, 5.266], [2.491, 4.889, 6.766], [13.135, 1.859, 12.388], [12.276, 2.615, 1.846], [2.007, 1.834, 2.074], [6.465, 6.782, 1.784], [1.466, 4.98, 3.345], [7.428, 13.103, 8.169], [10.464, 3.726, 4.919], [10.32, 0.425, 0.066], [7.86, 2.827, 1.782], [11.212, 11.253, 0.314], [1.496, 13.027, 3.915], [1.73, 1.993, 5.747], [6.235, 11.658, 4.887], [11.384, 7.397, 9.358], [13.206, 0.4, 8.024], [3.408, 6.191, 8.444], [3.768, 8.095, 3.412], [12.164, 9.768, 6.885], [4.694, 4.835, 11.628], [12.872, 12.58, 9.307], [1.724, 13.775, 12.778], [7.102, 10.198, 13.208], [5.427, 3.913, 9.549], [6.974, 4.808, 6.697], [12.369, 13.644, 5.97], [1.846, 8.027, 12.455], [9.679, 12.793, 7.604], [0.412, 7.945, 9.521], [12.86, 5.007, 7.325], [2.578, 10.705, 1.145], [2.703, 2.019, 9.167], [1.54, 11.131, 7.807], [5.951, 6.455, 5.319], [13.466, 10.58, 11.855], [4.937, 1.859, 14.013], [4.046, 12.973, 10.477], [6.562, 7.995, 12.563], [5.131, 9.985, 7.751], [10.665, 6.116, 1.633], [10.959, 3.16, 10.152], [10.024, 2.52, 6.875], [7.281, 1.222, 4.874], [12.1, 9.212, 3.09], [2.964, 6.954, 0.169], [0.52, 7.566, 5.247], [8.566, 8.474, 7.641], [1.818, 4.016, 13.538], [4.11, 13.62, 7.007]]}}, "run_times": ["melt and quench on a learned NEP in LAMMPS, and an anneal on PET-MAD-S 1.6, 6 runs (97 to 103 atoms): 703 to 1,156 s each on 4 vCPUs (AMD EPYC, Intel Xeon).", "r²SCAN+rVV10 relaxation in VASP, 6 runs (97 to 103 atoms): 411 to 2,178 s each on 16 vCPUs (AMD EPYC, Intel Xeon).", "r²SCAN response to a field in VASP, 3 runs (97 to 103 atoms): 2,157 to 2,661 s each on 16 vCPUs (AMD EPYC).", "r²SCAN+rVV10 force constants in VASP, 3 runs (97 to 103 atoms): 577 to 978 s each on 16 vCPUs (AMD EPYC, Intel Xeon).", "r²SCAN+rVV10 elastic constants in VASP, 6 runs (97 to 103 atoms): 636 to 1,660 s each on 16 vCPUs (AMD EPYC, Intel Xeon).", "HSE06 levels in VASP, 4 runs (97 to 103 atoms): 193 to 288 s each on 16 vCPUs (AMD EPYC).", "r²SCAN optical spectrum in VASP, 4 runs (97 to 103 atoms): 385 to 780 s each on 16 vCPUs (AMD EPYC, Intel Xeon).", "r²SCAN response to a field in VASP, with no result: 65 s on 16 vCPUs (Intel Xeon)."]}